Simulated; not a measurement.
{"formula": "HfZrSeS5", "space_group": "Pm", "property": "relaxed structure and formation energy", "method": {"name": "r²SCAN+rVV10", "program": "dft", "known_error": "On layered crystals in our tests, it missed measured formation enthalpies by 0.08 eV per atom and volumes by 1.9% on average. Its competing phases and elements may have used one too. Put on one zero, their energies agreed within 0.13 meV per atom in nine of ten, but about one magnetic run in fifty ended in another state."}, "notes": ["The values with spin–orbit coupling rest on a further run, with no atom moved. All the others leave it out.", "The hull is built from a list of measured and predicted phases of these elements, in the same method. Most of those were relaxed by a learned potential and then loosely by DFT, which in a few left the potential's cell as it was.", "In our tests the cohesive energies of 22 transition metals missed by 0.4 eV per atom on average, and a compound carries its elements' errors in proportion.", "A label such as S1 counts that element's sites, in the structure's order.", "Our list of phases has no other structure of this formula, so none was compared.", "The gap in r²SCAN+rVV10 is typically 20 to 30% too narrow, by our tests."], "caution": "Some of these results are doubtful; see the notes after them.", "values": {"formation_energy_eV_per_atom": -1.387, "energy_above_hull_meV_per_atom": 10, "cohesive_energy_eV_per_atom": 5.23, "band_gap_eV": 1.27, "gap_is_direct": false, "least_direct_gap_eV": 1.38, "density_g_per_cm3": 4.96, "volume_Å3_per_atom": 21.3, "magnetic_order": "none", "formation_energy_with_spin_orbit_eV_per_atom": -1.385, "band_gap_with_spin_orbit_eV": 1.25, "least_direct_gap_with_spin_orbit_eV": 1.36, "dimensions_of_bonding": 2, "is_polar": true, "nearest_neighbours_Å": {"S–S": 2.08, "Se–S": 2.22, "Hf–S": 2.58, "Zr–S": 2.6}, "neighbours": {"Hf": "8 S at 2.58 to 2.72 Å", "Zr": "6 S (2 at 2.60, 2 at 2.61 and 2 at 2.73 Å) and 2 Se at 2.75 Å", "Se": "1 S at 2.22 Å and 2 Zr at 2.75 Å", "S1": "2 Zr at 2.61 Å and 2 Hf at 2.71 and 2.72 Å", "S2": "1 Se at 2.22 Å and 2 Zr at 2.60 Å", "S3 and S4": "1 S at 2.08 Å and 2 Hf at 2.60 to 2.61 Å", "S5": "2 Hf at 2.58 Å and 2 Zr at 2.73 Å"}, "shortest_distances_of_other_pairs_Å": {"Hf–Hf": 3.64, "Zr–Zr": 3.64}, "lowest_mixture_of_other_formulas": [{"formula": "ZrS3", "space_group": "P2_1/m", "share_of_atoms": 0.5, "formation_energy_eV_per_atom": -1.439, "structure_is_from": "the Materials Project"}, {"formula": "HfS2", "space_group": "P-3m1", "share_of_atoms": 0.375, "formation_energy_eV_per_atom": -1.806, "structure_is_from": "the Materials Project"}, {"formula": "Se", "share_of_atoms": 0.125}], "energy_above_that_mixture_meV_per_atom": 10}, "structure": {"cell": {"a": 5.131, "b": 3.636, "c": 9.22, "beta": 97.88}, "sites": [["Hf", "1a", 0, 0, 0], ["Zr", "1b", 0.4267, 0.5, 0.6975], ["Se", "1a", 0.1695, 0, 0.504], ["S", "1a", 0.4755, 0, 0.9024], ["S", "1a", 0.6064, 0, 0.5358], ["S", "1b", 0.246, 0.5, 0.1679], ["S", "1b", 0.8415, 0.5, 0.171], ["S", "1b", 0.9516, 0.5, 0.7989]], "relaxed_in": "r²SCAN+rVV10", "before_relaxation": {"source": "a calculated one, made by putting other elements into a structure from the Materials Project or the Crystallography Open Database and relaxing it with the learned potential PET-OMat", "space_group": "Pm", "cell": {"a": 5.178, "b": 3.654, "c": 10.748, "beta": 95.73}, "sites": [["Hf", "1a", 0, 0, 0], ["Zr", "1b", 0.4467, 0.5, 0.7416], ["Se", "1a", 0.2084, 0, 0.5725], ["S", "1a", 0.4809, 0, 0.9166], ["S", "1a", 0.6419, 0, 0.6058], ["S", "1b", 0.2295, 0.5, 0.1455], ["S", "1b", 0.8264, 0.5, 0.1438], ["S", "1b", 0.9657, 0.5, 0.8281]]}}, "notes_on_the_results": {"notes": ["DFT reaches this structure both by itself and after a learned potential has taken the relaxation's first steps. No distortion of lower symmetry was looked for, except any that an order of spins or orbitals brings, so the crystal may be unstable against one.", "The crystal's relaxation moved far from the starting structure.", "Through its 8 S, Hf shares faces with 2 Hf, edges with 4 Zr, and corners with 2 Hf. Through its 6 S, Zr shares edges with 4 Hf and 2 Zr, and corners with 2 Zr (Zr–S–Zr 140°). That count leaves out Se.", "The strongest bonds, judged by their lengths, form layers, and the shortest contact between those is Se–S at 3.66 Å.", "The formation energy is relative to hcp Hf, ω-Zr (lower in r²SCAN+rVV10 than its usual form), trigonal Se and orthorhombic S₈.", "No moments survive from a start with parallel spins.", "The band gap is indirect, from a point near k = (0.18, 0, 0.07) to the zone-boundary point k = (0, 0, 0.5). The least direct gap lies at a point near k = (0.06, 0, 0.29). Here k is in the reciprocal axes of the conventional cell."]}, "run_times": {"relaxation_and_ground_state": ["The learned potential PET-MAD, first guess at the structure, which DFT may not use (8 atoms): 14 s on 4 vCPUs (Intel Xeon).", "r²SCAN+rVV10 single point, 3 runs (8 atoms): from 9 s (40 k-points) to 22 s (50 k-points, spin-polarised) on 4 vCPUs (AMD EPYC), summing to 53 s.", "r²SCAN+rVV10 relaxation, 3 runs (8 atoms): from 10 s (36 k-points, 2 steps) to 33 s (60 k-points, 8 steps) on 4 vCPUs (AMD EPYC), summing to 71 s.", "r²SCAN+rVV10 relaxation (8 atoms, 224 k-points, 4 steps): 15 s on 16 vCPUs (AMD EPYC).", "r²SCAN+rVV10 single point with band energies (8 atoms, 60 k-points, bands at 136 k-points): 13 s on 16 vCPUs (AMD EPYC).", "r²SCAN+rVV10 single point with band energies, 2 runs (8 atoms, 60 k-points): 14 s (bands at 30 k-points) and 18 s (bands at 50 k-points) on 4 vCPUs (AMD EPYC).", "r²SCAN+rVV10+SOC single point with band energies (8 atoms, 40 k-points, bands at 14 k-points): 11 s on 16 vCPUs (AMD EPYC).", "Together these used 22 vCPU-minutes."]}}